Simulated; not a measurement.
{"formula": "FeP4", "space_group": "C2/c", "property": "spin–orbit splittings at the band edges", "method": {"name": "r²SCAN with spin–orbit coupling", "program": "dft", "known_error": "In our tests on 11 semiconductors with no atom heavier than tellurium, r²SCAN's split-off energies were typically 5% under the measured ones (in Carrier and Wei, arXiv:cond-mat/0403409), while its gaps are usually too narrow, and its spin splittings have had only one test against measurement (Sakano et al., arXiv:1205.3005)."}, "notes": ["The bands, and so the gap, were made self-consistent with spin–orbit coupling, with no atom moved.", "The crystal has an inversion, which with time reversal keeps every level twofold, so no band's spins are split.", "Coordinates of k are in the reciprocal axes of the conventional cell.", "The remaining notes are on the crystal's structure and ground state.", "A crystal with this formula and space group has been made, but this one began from another, predicted structure, and needn't have the same arrangement of atoms.", "r²SCAN puts the magnetic metals Cr, Fe and Co too low in energy beside many of their compounds, so one that has been made can seem unstable, most of all where that element is among its competing phases."], "structure": {"cell": {"a": 5.044, "b": 10.387, "c": 6.044, "beta": 113.4}, "sites": [["Fe", "4e", 0, 0.0869, 0.25], ["P", "8f", 0.2325, 0.2648, 0.8143], ["P", "8f", 0.2438, 0.4316, 0.3368]], "relaxed_in": "r²SCAN", "starting_structure": "a calculated one from the Alexandria database"}, "values": {"r²SCAN_gap_without_the_coupling_eV": 1.03, "r²SCAN_gap_with_the_coupling_eV": 1.03, "valence_top_at": "near k = (0.46, 0.04, 0.08)", "conduction_bottom_at": "near k = (0, 1, 0.38)", "valence_spin_splitting_meV": 0, "valence_spin_splitting_coefficient_α_eV_Å": 0, "conduction_spin_splitting_meV": 0, "conduction_spin_splitting_coefficient_α_eV_Å": 0}, "measured": ["Measured on FeP4 (monoclinic, P21/c): band gap 0.32 eV (300 K, thermal gap, twice the resistivity activation energy, resistivity vs temperature)."], "ground_state": {"method": "r²SCAN", "program": "dft", "energy_above_hull_meV_per_atom": 14, "magnetic_order": "none"}, "notes_on_the_results": {"notes": ["Without the coupling, neither edge is a threefold level that lies clear of the other bands, so no split-off energy is given.", "The remaining notes are on the crystal's structure and ground state.", "The crystal lies 14 meV per atom above another structure of this formula, a measured one (COD 1539808) in space group C2/c too but with its atoms arranged differently.", "At its size, the gap in r²SCAN is typically 20 to 40% too narrow, by our tests, and can be under half the real one."]}, "run_times": {"this_property": ["r²SCAN+SOC single point with band energies (10 atoms, 80 k-points, with a search for the band edges over many further k-points): 10 s on 16 vCPUs (AMD EPYC)."]}}